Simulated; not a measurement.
{"material": "amorphous C₅₁Si₄₉ at 2.469 g/cm³", "family": "covalent amorphous films", "design": {"base": "Si", "second": "C", "second_percent": 51, "third": null, "third_percent": 0, "fourth": null, "fourth_percent": 0, "packing": 95}, "nominal_atomic_percent": {"C": 51.0, "Si": 49.0}, "method": "One cell of this glass, which learned potentials quenched from the melt and DFT then relaxed. One cell's values scatter about the glass's. Springs hindered gas molecules from forming while it was hot, and where there is Si they also hinder any O from bonding to C or H. The density is an input. So fast a quench leaves far more dangling bonds than a real film has, and the composition may really crystallise or unmix. VASP then calculated the cells in r²SCAN+rVV10 at one k-point, without spin. A cell counts as relaxed if no force is over 0.15 eV/Å. A learned potential proposes how the ions follow a strain or a field, and directions in which it slides are pinned. That can leave one cell's modulus a fifth too high. The moduli are Voigt's averages, an upper bound. Neighbours are counted within 0.4 Å of the sum of their covalent radii but not across four-membered rings, and their means are over the atoms other than hydrogen. The mean bond length averages each kind of bond's median, and leaves out bonds to hydrogen. The formation energy is from the elements' crystals and molecules, whose runs had their own cutoff and k-meshes, with no correction. The electrons' responses are plain r²SCAN's. The spectrum is of independent electrons on a finer mesh, with the empty bands raised by HSE06's shift. The index is at 633 nm, from ε∞ in a finite field, with that spectrum's dispersion. A defect's absorption can pull a cell's index below √ε∞.", "check_against_measurements": {"summary": "Against measurements on deposited films, at their measured densities, this method's mean error, and its root-mean-square error in a change, were: Young's modulus 15% high and 31% (9 cases, and 4 with no value); index 31% high and 76% (10 cases, and 7 with no value); dielectric constant κ 4% low and 23% (13 cases, and 1 with no value). Over amorphous materials of all sorts, they were 1% high and 2% for 50 bond lengths, and 1% high and 13% for 53 coordination numbers. The index did no better than predicting no change. No formation energy or thermal conductivity was compared.", "properties": {"Young's modulus": {"bar": "missed, with an error in a change of 31%, against a bar of 22% and 143% for predicting no change", "least_change_taken_as_resolved": "37%"}, "dielectric constant κ": {"bar": "missed, with an error in a change of 23%, against a bar of 15% and 40% for predicting no change", "least_change_taken_as_resolved": "27%"}, "mean bond length": {"bar": "missed, with an error in a change of 2.7% among films, against a bar of 2% and 22% for predicting no change", "least_change_taken_as_resolved": "4%"}, "mean coordination number": {"bar": "missed, with an error in a change of 13% (15% among films), against a bar of 10% and 69% for predicting no change", "least_change_taken_as_resolved": "17%"}}, "failed": {"refractive index": "an error in a change of 76%, against a bar of 3.5% and 18% for predicting no change"}}, "atoms_in_the_cell": {"C": 51, "Si": 49}, "density_g_per_cm3": 2.469, "youngs_modulus_gpa": 221.095, "mean_coordination": 3.8, "mean_bond_length_angstrom": 1.926, "formation_energy_ev_per_atom": 0.304, "pressure_gpa": -11.273, "bulk_modulus_gpa": 108.408, "shear_modulus_gpa": 95.292, "failures": [], "structure_from_the_learned_potential": {"cubic_cell_side_angstrom": 11.018, "positions_angstrom": {"C": [[6.422, 9.536, 10.472], [7.881, 5.669, 2.731], [3.761, 0.809, 5.104], [10.487, 1.259, 10.155], [9.703, 7.761, 1.418], [4.363, 0.783, 8.176], [5.602, 10.571, 3.09], [0.757, 10.067, 0.71], [6.901, 8.041, 4.776], [10.733, 5.552, 10.523], [10.25, 6.204, 7.518], [4.725, 6.746, 6.475], [3.476, 9.049, 9.09], [9.862, 4.123, 5.834], [10.623, 9.656, 3.153], [6.159, 4.802, 4.534], [2.369, 0.362, 2.69], [8.325, 3.23, 0.533], [1.943, 5.84, 5.094], [2.75, 0.9, 10.443], [5.071, 6.557, 9.701], [1.252, 3.373, 8.212], [3.008, 8.03, 8.496], [9.987, 9.394, 6.422], [10.063, 1.243, 6.949], [8.484, 0.156, 1.176], [7.891, 0.719, 8.979], [1.148, 10.886, 8.543], [1.64, 7.168, 1.95], [9.581, 8.813, 9.512], [4.109, 3.551, 9.656], [7.18, 2.342, 3.0], [4.537, 6.522, 3.188], [7.989, 5.978, 10.448], [5.699, 4.377, 1.186], [10.396, 1.692, 2.447], [3.461, 3.544, 3.426], [7.491, 10.899, 7.816], [6.962, 5.024, 7.497], [3.948, 9.253, 0.947], [8.019, 0.095, 4.51], [9.424, 3.704, 8.702], [9.395, 3.703, 4.561], [10.468, 6.972, 4.372], [3.884, 3.718, 6.519], [3.161, 8.671, 4.09], [7.478, 7.841, 7.945], [1.221, 2.784, 4.786], [5.7, 1.22, 0.315], [0.047, 4.96, 2.566], [5.319, 0.954, 5.565]], "Si": [[3.586, 7.08, 4.921], [9.377, 1.809, 8.702], [3.598, 10.388, 3.917], [4.775, 4.663, 2.966], [7.679, 4.009, 3.843], [9.016, 4.401, 10.327], [4.377, 1.744, 9.994], [0.809, 5.605, 1.021], [8.7, 0.011, 6.258], [3.098, 4.125, 8.18], [0.2, 2.773, 6.401], [0.355, 8.561, 1.743], [10.339, 8.755, 4.697], [3.43, 7.913, 2.416], [8.747, 4.708, 7.277], [4.869, 8.516, 10.385], [9.561, 1.721, 0.725], [10.992, 5.876, 5.838], [10.982, 4.801, 8.768], [1.181, 1.647, 9.449], [2.653, 4.092, 4.998], [4.17, 1.869, 6.621], [8.622, 1.089, 2.956], [0.037, 10.75, 7.161], [6.369, 0.964, 4.085], [9.579, 6.341, 2.783], [9.463, 7.96, 7.757], [5.672, 10.772, 7.081], [7.185, 0.236, 10.701], [1.053, 6.262, 3.522], [8.885, 9.439, 2.079], [3.841, 6.435, 8.153], [9.489, 7.177, 10.686], [7.675, 9.297, 9.072], [7.153, 9.506, 3.746], [6.184, 8.104, 6.472], [5.559, 4.938, 6.282], [10.852, 3.239, 3.465], [6.591, 2.669, 1.223], [10.888, 10.333, 10.071], [2.53, 10.703, 0.866], [7.406, 5.136, 1.061], [0.499, 0.122, 2.444], [2.772, 1.896, 3.801], [6.42, 6.535, 3.83], [4.837, 4.843, 10.595], [5.358, 10.504, 1.277], [6.863, 6.277, 8.891], [2.956, 10.819, 8.924]]}}, "structure_relaxed_by_dft": {"cubic_cell_side_angstrom": 11.018, "positions_angstrom": {"C": [[6.486, 9.47, 10.309], [7.899, 5.686, 2.746], [3.747, 0.848, 5.119], [10.51, 1.285, 10.188], [9.704, 7.773, 1.411], [4.374, 0.786, 8.192], [5.546, 10.622, 3.179], [0.761, 10.101, 0.713], [6.931, 8.048, 4.756], [10.712, 5.512, 10.475], [10.694, 6.298, 7.479], [4.718, 6.749, 6.463], [3.432, 9.109, 9.128], [9.518, 3.686, 5.902], [10.597, 9.697, 3.13], [6.107, 4.812, 4.505], [2.368, 0.393, 2.695], [8.318, 3.246, 0.551], [2.055, 5.914, 5.034], [2.742, 0.948, 10.439], [5.087, 6.561, 9.719], [1.235, 3.361, 8.224], [3.109, 7.983, 8.684], [10.004, 9.361, 6.415], [10.063, 1.175, 6.979], [8.478, 0.159, 1.178], [7.915, 0.664, 9.021], [1.142, 10.896, 8.562], [1.671, 7.183, 1.865], [9.606, 8.756, 9.463], [4.121, 3.563, 9.657], [7.153, 2.346, 3.0], [4.571, 6.572, 3.151], [7.98, 5.951, 10.445], [5.705, 4.383, 1.199], [10.383, 1.729, 2.472], [3.399, 3.606, 3.395], [7.493, 10.82, 7.804], [6.776, 4.858, 7.556], [3.981, 9.314, 0.949], [8.014, 0.106, 4.507], [9.407, 3.683, 8.704], [9.309, 3.699, 4.562], [10.594, 7.034, 4.353], [3.847, 3.73, 6.509], [3.103, 8.687, 4.082], [7.525, 7.709, 7.874], [1.186, 2.831, 4.815], [5.685, 1.196, 0.345], [0.064, 4.995, 2.549], [5.333, 0.99, 5.602]], "Si": [[3.65, 7.113, 4.869], [9.371, 1.732, 8.75], [3.577, 10.413, 3.95], [4.771, 4.689, 2.958], [7.618, 4.035, 3.795], [9.035, 4.39, 10.327], [4.39, 1.745, 9.996], [0.71, 5.685, 0.976], [8.693, 10.991, 6.267], [3.074, 4.108, 8.191], [0.132, 2.722, 6.432], [0.358, 8.589, 1.729], [10.401, 8.815, 4.688], [3.445, 7.959, 2.381], [8.357, 4.152, 7.308], [4.949, 8.521, 10.43], [9.558, 1.73, 0.743], [0.404, 6.321, 5.869], [10.978, 4.805, 8.66], [1.173, 1.679, 9.452], [2.634, 4.103, 5.004], [4.162, 1.881, 6.637], [8.603, 1.093, 2.955], [0.039, 10.693, 7.188], [6.362, 1.015, 4.125], [9.6, 6.377, 2.811], [9.55, 7.857, 7.709], [5.7, 10.752, 7.093], [7.166, 0.17, 10.678], [1.119, 6.287, 3.448], [8.87, 9.465, 2.065], [3.866, 6.417, 8.153], [9.461, 7.171, 10.666], [7.725, 9.235, 8.94], [7.131, 9.53, 3.749], [6.196, 8.094, 6.466], [5.447, 4.925, 6.241], [10.849, 3.302, 3.479], [6.582, 2.664, 1.213], [10.875, 10.351, 10.08], [2.517, 10.753, 0.854], [7.444, 5.098, 1.071], [0.485, 0.159, 2.43], [2.768, 1.935, 3.803], [6.431, 6.557, 3.808], [4.85, 4.849, 10.611], [5.255, 10.647, 1.413], [6.868, 6.226, 8.893], [2.942, 10.862, 8.925]]}}, "run_times": ["melt and quenches on learned NEPs in LAMMPS, and an anneal on PET-MAD-S 1.6, 6 runs (100 atoms): 5,968 to 7,676 s each on 4 vCPUs (AMD EPYC).", "r²SCAN+rVV10 relaxation in VASP, 6 runs (100 atoms): 352 to 1,528 s each on 16 vCPUs (AMD EPYC).", "r²SCAN response to a field in VASP, 3 runs (100 atoms): 1,554 to 2,229 s each on 16 vCPUs (AMD EPYC).", "r²SCAN+rVV10 force constants in VASP, 3 runs (100 atoms): 503 to 793 s each on 16 vCPUs (AMD EPYC).", "r²SCAN+rVV10 elastic constants in VASP, 6 runs (100 atoms): 800 to 1,057 s each on 16 vCPUs (AMD EPYC).", "HSE06 levels in VASP, 4 runs (100 atoms): 94 to 524 s each on 16 vCPUs (AMD EPYC).", "r²SCAN optical spectrum in VASP, 4 runs (100 atoms): 277 to 421 s each on 16 vCPUs (AMD EPYC, Intel Xeon).", "r²SCAN response to a field in VASP, with no result: 77 s on 16 vCPUs (Intel Xeon)."]}